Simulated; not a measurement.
{"formula": "Ca3LaNi2", "space_group": "C2/m", "property": "plasma frequency and Fermi velocity", "method": {"name": "r²SCAN+rVV10", "program": "The DFT code and BoltzTraP2 26.3.1", "known_error": "In our tests on 28 metals, its plasma frequencies missed the measured ones by 13% in the median and were mostly too high, most of all in the magnets Fe and FeSn, at 1.7 and 2.6 times the measured."}, "notes": ["BoltzTraP2 interpolated the bands from 1224 irreducible k-points. The sums over the Fermi surface are at 300 K, without spin–orbit coupling. The plasma frequency is Drude's, unscreened. All electrons are taken to have one mean free path λ, which isn't calculated. Correlations that make electrons heavier are left out.", "These are the figures of the magnetic order that is given, and can change much with that order."], "caution": "The crystal's structure or ground state is in some doubt; see the notes after the results.", "structure": {"cell": {"a": 17.237, "b": 3.969, "c": 11.872, "beta": 122.38}, "sites": [["Ca", "4i", 0.0877, 0, 0.4418], ["Ca", "4i", 0.0876, 0, 0.9436], ["Ca", "4i", 0.3441, 0, 0.7473], ["La", "4i", 0.3289, 0, 0.2407], ["Ni", "4i", 0.2605, 0, 0.9472], ["Ni", "4i", 0.2632, 0, 0.4584]], "relaxed_in": "r²SCAN+rVV10", "starting_structure": "a calculated one from the Alexandria database"}, "values": {"plasma_frequency_eV": 2.07, "rms_fermi_velocity_1e5_m_per_s": 2.35, "resistivity_times_mean_free_path_1e-16_ohm_m2": 30.1, "lowest_plasma_frequency_eV": 1.86, "highest_plasma_frequency_eV": 2.2, "resistivity_times_mean_free_path_along_best_axis_1e-16_ohm_m2": 27.2, "resistivity_times_mean_free_path_along_worst_axis_1e-16_ohm_m2": 35.4, "spin_polarisation_of_current_percent": 5}, "ground_state": {"method": "r²SCAN+rVV10", "program": "dft", "energy_above_hull_meV_per_atom": 47, "magnetic_order": "ferrimagnetic", "kind_of_order_is_decided_in_this_method": false}, "notes_on_the_results": {"notes": ["The plasma frequency is 2.20 eV along b, 2.13 at 5° from c and 1.86 at 5° from the normal to the bc plane, with a root mean square of 2.07.", "The resistivity times λ is 27.2 × 10⁻¹⁶ Ω m² along b, 28.9 at 13° from c and 35.4 at 13° from the normal to the bc plane, with a harmonic mean of 30.1.", "The mean plasma frequency is 1.43 eV for the spin of the positive moments and 1.50 eV for the spin of the negative moments, which add in squares. In these sums the two spins have 0.45 and 0.40 states per eV and atom, with root-mean-square velocities of 2.23 and 2.46 × 10⁵ m/s. With one relaxation time, the current's spin polarisation is 5%, in favour of the spin of the negative moments.", "The remaining notes are on the crystal's structure and ground state.", "The magnetic order is undecided, since a rougher run with opposed spins, which are slight within the atomic spheres, ended near or below parallel spins and wasn't followed up. DFT often gives a metal weak moments that the real one lacks, so this one's may not be real."]}, "run_times": {"this_property": ["r²SCAN+rVV10 single point with band energies, 8 runs (12 atoms, 300 k-points, spin-polarised): from 2.1 min (bands at 198 k-points) to 2.6 min (bands at 320 k-points) on 16 vCPUs (AMD EPYC), summing to 19 min.", "BoltzTraP2, band interpolation and Boltzmann transport, 4 runs (12 atoms, 16 bands): from 3 s (69 irreducible k-points) to 9 s (1,224 irreducible k-points) on 4 vCPUs (AMD EPYC), summing to 20 s.", "Together these used 5.1 vCPU-hours."]}}